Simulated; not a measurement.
{"formula": "ScPtSi", "space_group": "P-62m", "property": "optical response and colour of a metal", "method": {"name": "r²SCAN", "program": "dft", "known_error": "In our tests on 21 metals, its reflectance near 633 nm missed the measured one by 4 percentage points in the median, but by 19 to 28 in copper, TiN and AuAl₂, and in an earlier test by 38 in VN."}, "notes": ["The spectrum is that of independent particles, without local fields or spin–orbit coupling. The free electrons' damping isn't calculated, but taken as 0.1 eV. The transitions between bands are smeared by 0.1 eV, and their lifetimes, which would smooth peaks and dips, are left out.", "A reflectance is a flat surface's at normal incidence, and the colour is that of its mirror reflection in daylight. They and ε are means over polarisations. The film is free-standing and has that mean ε, and the sunlight is AM1.5G. The sphere is far smaller than the wavelength, and a value for a range is a mean over photon energy. The dip is the lowest clear local minimum from 390 to 750 nm, and its place is only rough.", "The lowest plasmon is taken as the first energy at which ε₁ rises through zero with an ε₂ under 2, or under 5 if that zero is sharp. The strongest peak of energy loss can lie far higher. Over 8 eV ε₁ often grazes zero, so the plasmon can be many eV wide, and another zero could have counted. Its energy hasn't been tested against measurement."], "caution": "The crystal's structure or ground state is in some doubt; see the notes after the results.", "structure": {"cell": {"a": 6.489, "c": 3.997}, "sites": [["Sc", "3f", 0.428, 0, 0], ["Pt", "3g", 0.7484, 0, 0.5], ["Si", "1a", 0, 0, 0], ["Si", "2d", "1/3", "2/3", 0.5]], "relaxed_in": "r²SCAN", "starting_structure": "a calculated one from the Alexandria database"}, "values": {"unscreened_plasma_energy_of_free_electrons_eV": 3.53, "least_unscreened_plasma_energy_over_polarisations_eV": 2.86, "polarisation_of_plasmon_and_onset": "along c", "lowest_plasmon_eV": 17.18, "interband_onset_eV": null, "reflectance_percent": {"450 nm": 42, "550 nm": 42, "633 nm": 45, "650 nm": 46}, "permittivity_at_633_nm": {"ε1": 4.1, "ε2": 14}, "dip_in_reflectance": {"wavelength_nm": 390, "reflectance_percent": 37}, "interband_ε2": {"0.5 eV": 37, "0.75 eV": 17, "1 eV": 13, "1.25 eV": 14, "1.5 eV": 16, "2 eV": 14, "3 eV": 12, "5 eV": 11}, "colour_CIELAB": {"L*": 72, "a*": 2, "b*": 2, "C*": 3}, "sunlight_absorbed_by_an_opaque_piece_percent": 52, "daylight_through_a_10_nm_film_percent": 33, "width_of_hyperbolic_range_eV": 0.0, "absorption_of_a_small_sphere_in_water_um2_per_um3": {"400 to 700 nm": 15, "700 to 1350 nm": 6.2}, "mean_interband_ε2_from_800_to_2500_nm": 17}, "ground_state": {"method": "r²SCAN", "program": "dft", "energy_above_hull_meV_per_atom": 54, "magnetic_order": "none"}, "notes_on_the_results": {"notes": ["The free electrons' plasma energy is 3.53 eV (2.9 across c and 4.6 along c). The plasmon is given for light polarised along c, where the crystal conducts best. That polarisation's ε₁ first rises through zero at 1.35 eV, but with an ε₂ of 14 that is too damped to count as a plasmon. The lowest zero that is sharp, or has little loss, is the plasmon at 17.18 eV.", "Up to 8 eV, the mean ε₂ of the transitions between bands has local peaks of 19 at 1.7 eV and 12 at 5.3 eV. For light polarised along c, the ε₂ of the transitions between bands is already over 1 at 0.3 eV, the lowest energy that is looked at, so no onset is given. A clear window, in which it stays under 1 just above the plasmon, is looked for only where the plasmon lies under 5 eV.", "At 633 nm, by axis, ε is 6.7 + 14i across c and −1.2 + 15i along c. Depending on the polarisation, it reflects 43% across c and 50% along c, a contrast of 8 points by the unrounded values.", "Between 0.5 and 5 eV, a small sphere of it in water absorbs with its most prominent peak at 4.51 eV, where its cross-section for each volume is 40 μm² per μm³ and ε is 0.99 + 8.2i for the polarisation that absorbs most. The sphere's plasmon needs ε₁ near −3.5 and a small ε₂.", "From 1.76 eV to 2.31 eV, ε₁ is negative for one polarisation and positive for another, and that is the widest of several such stretches. But to count as hyperbolic it has to be larger in size than ε₂ in both, and no such range is 0.05 eV wide. Within that stretch it comes nearest at 2.12 eV, where ε is 7.9 + 14i across c and −2.6 + 12i along c.", "The remaining notes are on the crystal's structure and ground state.", "The crystal lies 54 meV per atom above another structure of this formula, one from the Materials Project in space group Pnma."]}, "run_times": {"this_property": ["r²SCAN single point with independent-particle optics (9 atoms, 539 k-points, 125 bands, k·p interpolation between the k-points): 2.6 min on 4 vCPUs (Intel Xeon)."]}}